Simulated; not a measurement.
{"formula": "LaTi4S8", "space_group": "R-3m", "property": "plasma frequency and Fermi velocity", "method": {"name": "r²SCAN", "program": "The DFT code and BoltzTraP2 26.3.1", "known_error": "In our tests on 28 metals, its plasma frequencies missed the measured ones by 13% in the median and were mostly too high, most of all in the magnets Fe and FeSn, at 1.7 and 2.6 times the measured."}, "notes": ["BoltzTraP2 interpolated the bands from 264 irreducible k-points. The sums over the Fermi surface are at 300 K, without spin–orbit coupling. The plasma frequency is Drude's, unscreened. All electrons are taken to have one mean free path λ, which isn't calculated. Correlations that make electrons heavier are left out.", "These are the figures of the magnetic order that is given, and can change much with that order."], "caution": "The crystal's structure or ground state is in some doubt; see the notes after the results.", "structure": {"cell": {"a": 6.908, "c": 20.499}, "sites": [["La", "3a", 0, 0, 0], ["Ti", "3b", 0, 0, 0.5], ["Ti", "9d", 0.5, 0, 0.5], ["S", "6c", 0, 0, 0.2346], ["S", "18h", 0.1635, 0.8365, 0.5702]], "relaxed_in": "r²SCAN", "starting_structure": "a calculated one from the Alexandria database"}, "values": {"plasma_frequency_eV": 2.76, "rms_fermi_velocity_1e5_m_per_s": 3.58, "resistivity_times_mean_free_path_1e-16_ohm_m2": 24.5, "lowest_plasma_frequency_eV": 0.86, "highest_plasma_frequency_eV": 3.33, "resistivity_times_mean_free_path_along_best_axis_1e-16_ohm_m2": 16.9, "resistivity_times_mean_free_path_along_worst_axis_1e-16_ohm_m2": 235, "spin_polarisation_of_current_percent": 0}, "ground_state": {"method": "r²SCAN", "program": "dft", "energy_above_hull_meV_per_atom": 13, "magnetic_order": "ferromagnetic", "kind_of_order_is_decided_in_this_method": false}, "notes_on_the_results": {"notes": ["The plasma frequency is 3.33 eV in the ab plane and 0.86 along c, with a root mean square of 2.76.", "The resistivity times λ is 16.9 × 10⁻¹⁶ Ω m² in the ab plane and 235 along c, with a harmonic mean of 24.5.", "The mean plasma frequency is 1.96 eV for the majority spin and 1.95 eV for the minority spin, which add in squares. In these sums the two spins have 0.29 and 0.20 states per eV and atom, with root-mean-square velocities of 3.30 and 3.95 × 10⁵ m/s. With one relaxation time, the current's spin polarisation is 0%.", "The remaining notes are on the crystal's structure and ground state.", "The magnetic order is undecided, since the lowest states are too close to rank with confidence. DFT often gives a metal weak moments that the real one lacks, so this one's may not be real."]}, "run_times": {"this_property": ["r²SCAN single point with band energies, 5 runs (13 atoms, 7×7×7 k-mesh, spin-polarised): from 16 s (bands at 40 k-points) to 48 s (bands at 320 k-points) on 16 vCPUs (AMD EPYC), summing to 2.6 min.", "BoltzTraP2, band interpolation and Boltzmann transport, 3 runs (13 atoms, 12 bands): from 6 s (40 irreducible k-points) to 7 s (264 irreducible k-points) on 4 vCPUs (Intel Xeon), summing to 19 s.", "Together these used 42 vCPU-minutes."]}}